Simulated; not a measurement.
{"formula": "PtO2", "space_group": "P6_3mc", "property": "point defect", "of": {"defect": "V on Pt's site"}, "method": {"name": "HSE06 supercell at one k-point, with the atoms held where r²SCAN+rVV10 left them after a search in PBEsol, and corrected for its size", "program": "VASP 6.6.1, with our DFT code for the band gap and the permittivities, and pydefect 0.10.1 for the correction", "known_error": "Twelve levels of V to Ni in five semiconductors, none an oxide or halide, lay 0.2 eV too near the valence band on average and up to 0.75."}, "notes": ["Charges from +1 to −1 were calculated, in a supercell of 72 atoms whose images lie 10.3 Å apart. There, at one mean-value k-point, away from Γ, VASP relaxed 15 defect structures with PBEsol, and then, with r²SCAN+rVV10, the best at each charge that the defect held. A relaxation stops, often at its first step in the second functional, once it is predicted to gain under 4 meV more in the first or 8 meV in the second, and that gain is counted. One that runs out of steps may have up to 50 meV left. The size correction (after Kumagai and Oba) uses a static permittivity of 3.7 to 12.9 by axis.", "VASP then ran HSE06 on three of the defect's structures and on the perfect cell, with the atoms held. Those are the states that were stable in r²SCAN or might become so, with any other spin that lay lowest in PBEsol but that neither of the two could hold, and the hybrid hasn't tested any other charge. The valence-band top is the perfect cell's highest level, moved by r²SCAN's step from its k-point to the true top, and the gap of 3.0 eV is HSE06's by our DFT code. These values leave out spin–orbit coupling, which widens the ground state's gap by 0.02 eV.", "Where V has a partly filled d or f shell, its levels are less sure, since its structures and spins come from semilocal functionals, and a hybrid too can misplace such a shell.", "Only the nearest neighbours are listed, so longer bonds may be left out.", "In such a compound of Pt, HSE06's gap may be too wide as well as too narrow, and the levels' depths err with it.", "The remaining notes are on the crystal's structure and ground state.", "In our tests on compounds of Rh, Ir, Pd, Pt or Au with oxygen or a halogen, the gap in r²SCAN+rVV10 was typically 30 to 50% narrower than HSE06's, which may itself be too wide."], "structure": {"cell": {"a": 3.118, "c": 8.246}, "sites": [["Pt", "2b", "1/3", "2/3", 0], ["O", "2a", 0, 0, 0.1133], ["O", "2b", "1/3", "2/3", 0.387]], "relaxed_in": "r²SCAN+rVV10", "starting_structure": "a calculated one from the Materials Project"}, "values": {"host_band_gap_eV": 3.04, "stable_charges": [1, 0, -1], "transition_levels": [{"charges": "+1/0", "above_valence_band_eV": 0.19, "below_conduction_band_eV": 2.85}, {"charges": "0/-1", "above_valence_band_eV": 1.64, "below_conduction_band_eV": 1.41}]}, "ground_state": {"method": "r²SCAN+rVV10", "program": "our DFT code", "energy_above_hull_meV_per_atom": 73, "magnetic_order": "none"}, "notes_on_the_results": {"notes": ["As the Fermi level rises through the gap, the defect's charge goes from +1 to 0, then −1. (+1/0) lies 0.19 eV above the valence-band top and 2.85 eV below the conduction-band bottom. (0/−1) lies 1.64 eV above the valence-band top and 1.41 eV below the conduction-band bottom.", "Counting from the valence-band top, the study from r²SCAN+rVV10's energies, in the same gap, has (+1/0) at 0.96 eV; (0/−1) at 1.98 eV.", "At a charge of +1, it has 6 O at 1.86 to 2.07 Å, where Pt had 6 O at 2.03 Å, and lies 0.4 Å off the site. At a charge of 0, with one unpaired electron and 87% of the atoms' spin on one V, it has 6 O at 1.93 to 2.05 Å, where Pt had 6 O at 2.03 Å. At a charge of −1, with two unpaired electrons and 89% of the atoms' spin on one V, it has 6 O at 2.00 to 2.03 Å, where Pt had 6 O at 2.03 Å.", "The remaining notes are on the crystal's structure and ground state.", "The crystal lies 73 meV per atom above another structure of this formula, a measured one (COD 1530633) in space group Pnnm."]}, "run_times": {"this_property": ["Our DFT code, r²SCAN single point, 2 runs (6 atoms): 5 s (192 k-points) and 7 s (720 k-points) on 4 vCPUs (AMD EPYC).", "Our DFT code, r²SCAN single point with band energies, 3 runs (6 atoms, 192 k-points): from 6 s (bands at 30 k-points) to 8 s (bands at 89 k-points) on 4 vCPUs (AMD EPYC), summing to 20 s.", "Our DFT code, HSE06 single point with band energies (6 atoms, 192 k-points, bands at 5 k-points): 35 s on 16 vCPUs (Intel Xeon).", "Our DFT code, r²SCAN single point with band energies (6 atoms, 324 k-points, bands at 4 k-points): 9 s on 4 vCPUs (Intel Xeon).", "Our DFT code, r²SCAN DFPT Γ-point phonons, permittivity and Born charges with their ground state (6 atoms, 324 k-points, further k-points of its own for the field's response): 71 s on 4 vCPUs (Intel Xeon).", "pydefect, finite-size charge corrections, 15 runs: 1 to 3 s each on 4 vCPUs, summing to 34 s.", "Its runs, timed or not, include those on the perfect crystal, and the semilocal search for the defect's structures."]}}